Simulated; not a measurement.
{"formula": "Sr2Zn3InAl4", "space_group": "P-4m2", "property": "plasma frequency and Fermi velocity", "method": {"name": "r²SCAN", "program": "The DFT code and BoltzTraP2 26.3.1", "known_error": "In our tests on 28 metals, its plasma frequencies missed the measured ones by 13% in the median and were mostly too high, most of all in the magnets Fe and FeSn, at 1.7 and 2.6 times the measured."}, "notes": ["BoltzTraP2 interpolated the bands from 594 irreducible k-points. The sums over the Fermi surface are at 300 K, without spin–orbit coupling. The plasma frequency is Drude's, unscreened. All electrons are taken to have one mean free path λ, which isn't calculated. Correlations that make electrons heavier are left out."], "values": {"plasma_frequency_eV": 5.1, "rms_fermi_velocity_1e5_m_per_s": 8.21, "resistivity_times_mean_free_path_1e-16_ohm_m2": 16.2, "lowest_plasma_frequency_eV": 4.26, "highest_plasma_frequency_eV": 5.47, "resistivity_times_mean_free_path_along_best_axis_1e-16_ohm_m2": 14.4, "resistivity_times_mean_free_path_along_worst_axis_1e-16_ohm_m2": 21.3}, "structure": {"cell": {"a": 4.347, "c": 11.406}, "sites": [["Sr", "2g", 0, 0.5, 0.2571], ["Zn", "1a", 0, 0, 0], ["Zn", "2g", 0, 0.5, 0.6314], ["In", "1b", 0.5, 0.5, 0], ["Al", "1c", 0.5, 0.5, 0.5], ["Al", "1d", 0, 0, 0.5], ["Al", "2g", 0, 0.5, 0.8553]], "relaxed_in": "r²SCAN", "starting_structure": "a calculated one from the Alexandria database"}, "ground_state": {"method": "r²SCAN", "program": "dft", "energy_above_hull_meV_per_atom": 42, "magnetic_order": "none"}, "notes_on_the_results": {"notes": ["The plasma frequency is 5.47 eV in the ab plane and 4.26 along c, with a root mean square of 5.10. On their own k-mesh, these sums have 0.32 states per eV and atom at the Fermi level.", "The resistivity times λ is 14.4 × 10⁻¹⁶ Ω m² in the ab plane and 21.3 along c, with a harmonic mean of 16.2."]}, "run_times": {"this_property": ["r²SCAN single point with band energies (10 atoms, 196 k-points, bands at 45 k-points): 23 s on 4 vCPUs (AMD EPYC).", "r²SCAN single point with band energies, 6 runs (10 atoms, 196 k-points): from 12 s (bands at 105 k-points) to 20 s (bands at 594 k-points) on 16 vCPUs (AMD EPYC), summing to 1.7 min.", "BoltzTraP2, band interpolation and Boltzmann transport, 4 runs (10 atoms, 6 bands): from 9 s (45 irreducible k-points) to 15 s (594 irreducible k-points) on 4 vCPUs (AMD EPYC), summing to 44 s.", "Together these used 31 vCPU-minutes."]}}